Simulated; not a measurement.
{"material": "Pnma Co₂Si(001) on P2₁/m TiS₃(001)", "family": "metals on semiconductors and insulators", "design": {"substrate": "TiS3", "film": "Co2Si", "fit": 1}, "method": "One abrupt interface between two stoichiometric slabs in vacuum, at 0 K, with the film strained to the substrate. Indices are on the axes of each space group's standard setting. Each crystal was relaxed beforehand in r²SCAN+rVV10 in VASP. The learned potential PET-MAD ranked its faces and endings, and with D3 chose the arrangement, and but for magnetic metals and some other magnets set the film's thinning and inner displacements and each slab's far face, which DFT holds as they are. r²SCAN+rVV10 in our DFT code (PAW, 480 eV, dipole correction) relaxed up to 6 Å on each side of the interface, and the same atoms of each slab alone, for up to three pairs of endings. The values are those of the pair with the highest work of separation less the cost of its two cuts, which is the potential's less what the bare slabs gain in DFT. Band edges are those of the unstrained bulk crystals in HSE06, plus any spin–orbit shift from r²SCAN in VASP, lined up by the atoms' potentials in each slab's middle, and followed to the interface along any field there.", "check_against_measurements": {"summary": "The barriers were compared with published measurements on 249 pairs, whatever face was measured and with a pair's two barriers related by its measured gap, and were 0.45 eV off for electrons and 0.53 for holes (root mean square), with the largest misses on wide gaps. Their differences between two substrates under one metal beat predicting none, though for electrons only narrowly without the gaps of over 5 eV, but those between two metals on one substrate didn't: they were 0.44 eV off against 0.38, though 70% of those measured at 0.2 eV or more had the right sign. The works were compared with those of 62 pairs, mostly from liquid drops on ceramics or glass and then raised by 28% (the median by which the solid metals' calculated surface energies exceed their liquids' measured surface tensions), and were 0.76 J/m² too high on average, most of all on nitrides, SiC and diamond, and their differences were worse than predicting none (1.04 against 0.54 J/m²). The dipole is unchecked. Where two metals' barriers were calculated to differ by 0.65 eV or more, the measured difference was typically a third of that, so a ranking of metals is the calculation's, and may not hold in real contacts. The 25 electron barriers that were calculated at 0.6 eV or less, with 1.5 eV or more for holes, were 0.5 eV too low on average. About a fifth of the library was added after this comparison: most of its magnets, ordered alloys and semimetals, every crystal of over 24 atoms, and those with Pr, Nd or a noble gas. Eleven electron barriers with those metals, seven of them Cr's, were then 0.77 eV off, or 0.43 without Cr on BN, which was 2.2 eV too low. Three more were stopped unfinished.", "properties": {"electron barrier": {"bar": "missed, with an error in a change of substrate of 0.63 eV, against a bar of 0.40 and 1.31 for predicting no change", "least_change_taken_as_resolved": "0.65 eV"}, "hole barrier": {"bar": "missed, with an error in a change of substrate of 0.80 eV, against a bar of 0.40 and 1.71 for predicting no change", "least_change_taken_as_resolved": "0.8 eV"}}, "failed": {"a barrier's change between two metals on one substrate": "an error of 0.44 eV, against a bar of 0.40 and 0.38 for predicting no change", "work of separation": "an error in a change of 1.04 J/m², against a bar of 0.45 and 0.54 for predicting no change"}}, "known_limit": "Against measurements of liquid metals on crystals with a gap, this method's works of separation did worse than predicting no change. They are those of ideal, clean faces, and can be many times the measured ones, above all on diamond, SiC and nitrides.", "warnings": ["Co₂Si is taken to have no magnetic order, and so has no spin here, whether or not r²SCAN would give it a moment.", "Nothing tests how far the two crystals would react in time, or whether this interface could be grown. Other faces, endings or oxygen contents can give very different values."], "caution": "Some of these results are doubtful; see the notes after them.", "substrate": {"formula": "TiS3", "space_group": "P2_1/m", "lattice_lengths_A": [4.988, 3.403, 8.81], "face": "(001)", "cells_in_the_ending": 1, "outer_planes_before_relaxing": "S₂, Ti at 1.5 Å, S at 2.4 Å", "on_the_relaxed_bare_face": "each element's outermost atom lies at a depth of 0.0 Å for S and 1.5 Å for Ti", "hse06_gap_eV": 1.09, "r2scan_rvv10_gap_without_spin_orbit_coupling_eV": 0.49, "spin_orbit_coupling_included": false, "bare_ionisation_energy_eV": 5.85, "bare_electron_affinity_eV": 4.76}, "film": {"formula": "Co2Si", "space_group": "Pnma", "lattice_lengths_A": [4.798, 3.659, 6.982], "face": "(001)", "cells_in_the_ending": 1, "outer_planes_before_relaxing": "CoSi, Co at 1.1 Å, Co at 1.5 Å, CoSi at 2.4 Å", "on_the_relaxed_bare_face": "each element's outermost atom lies at a depth of 0.0 Å for Co and 0.2 Å for Si", "note": "The lattice lengths are the unstrained crystal's, and the bare levels the strained film's.", "bare_work_function_eV": 4.67}, "fit": "3 cells of Co₂Si(001) on 3 of TiS₃(001), with [1-10] along [1-10], in 50.9 Å² and 144 atoms; the film is strained by +1.0% and −4.2% in the plane and +1.9% along its normal", "values": {"electron_barrier_eV": 0.13, "hole_barrier_eV": 0.96, "work_of_separation_J_per_m2": 1.85, "shortest_distance_across_A": 2.06, "interface_dipole_eV": -0.22}, "standard_errors": {"electron_barrier_eV": 0.2, "hole_barrier_eV": 0.2, "interface_dipole_eV": 0.2}, "definitions": {"electron_barrier_eV": "The substrate's conduction edge less the Fermi level.", "hole_barrier_eV": "The Fermi level less the substrate's valence edge.", "work_of_separation_J_per_m2": "The energy to part the interface into two relaxed slabs, with the film still strained.", "shortest_distance_across_A": "The shortest distance between an atom of the substrate and one of the film.", "interface_dipole_eV": "How far joining raises the film's levels against the substrate's, from where a common vacuum level puts them.", "standard_errors": "Rough allowances for tied endings, a field in a slab, charge in r²SCAN's bands or a semimetal's gap on the k-mesh. They aren't statistical, and leave out the method's own error."}, "search": ["the learned potential PET-MAD, with D3's dispersion, relaxed 32 placings, and has a work of separation of 2.21 J/m² for this one", "TiS₃ ends, before relaxing and in one cell of its face, in S₂, Ti at 1.5 Å, S at 2.4 Å", "Co₂Si ends, before relaxing and in one cell of its face, in CoSi, Co at 1.1 Å, Co at 1.5 Å, CoSi at 2.4 Å"], "other_endings": [], "bonding": "shortest distance across 2.06 Å (Co–S, the film's atom first); contacts within 1.17 times their covalent radii and 0.7 Å of both atoms' shortest: Co–S 17.7 per nm² at 2.06–2.20 Å, Si–S 3.9 per nm² at 2.30–2.50 Å", "structure": {"cell_A": [[3.403, 4.988, 0.0], [-6.806, 4.988, 0.0], [0.0, 0.0, 51.2]], "symbols": "S S Ti S S Ti S S S S Ti S S Ti S S S S Ti S S Ti S S S S Ti S S Ti S S S S Ti S S Ti S S S S Ti S S Ti S S S S Ti S S Ti S S S S Ti S S Ti S S S S Ti S S Ti S S Co Si Co Co Si Co Co Si Co Co Si Co Co Si Co Co Si Co Co Si Co Co Si Co Co Si Co Co Si Co Co Si Co Co Si Co Co Si Co Co Si Co Co Si Co Co Si Co Co Si Co Co Si Co Co Si Co Co Si Co Co Si Co Co Si Co Co Si Co Co Si Co", "substrate_atoms": 72, "positions_from_the_learned_potential_A": [[-5.95, 4.88, 6.6], [-2.56, 6.91, 6.6], [-0.85, 5.89, 8.1], [-4.25, 3.4, 9.0], [-2.55, 5.89, 9.86], [-2.55, 8.38, 10.76], [-0.85, 7.36, 12.24], [-4.25, 4.4, 12.27], [-2.55, 6.02, 15.31], [-2.55, 8.05, 15.33], [-0.85, 7.02, 16.82], [-4.25, 4.53, 17.72], [-2.55, 7.02, 18.6], [-5.96, 4.53, 19.49], [-4.25, 3.51, 20.98], [-0.85, 5.53, 21.01], [-2.55, 7.16, 24.04], [-2.55, 9.18, 24.07], [-4.25, 3.17, 25.56], [-0.75, 5.68, 26.5], [-2.54, 8.18, 27.36], [-2.63, 5.69, 27.97], [-4.23, 4.73, 29.61], [0.01, 7.2, 30.57], [0.86, 4.88, 6.6], [0.84, 1.92, 6.6], [-4.25, 5.89, 8.1], [-4.25, 8.39, 9.0], [-5.95, 5.89, 9.86], [0.85, 3.39, 10.76], [-4.25, 7.36, 12.24], [2.55, 4.4, 12.27], [-5.96, 6.02, 15.31], [0.85, 3.06, 15.33], [-4.25, 7.02, 16.82], [2.55, 4.53, 17.72], [0.85, 2.03, 18.6], [0.85, 4.53, 19.49], [-4.25, 8.49, 20.98], [-4.25, 5.53, 21.01], [0.85, 2.17, 24.04], [0.85, 4.2, 24.07], [-4.25, 8.16, 25.56], [-4.27, 5.67, 26.28], [0.86, 3.18, 27.35], [-5.86, 5.71, 28.05], [1.32, 4.1, 30.59], [-4.12, 6.76, 29.56], [-2.55, 4.88, 6.6], [-2.56, 1.92, 6.6], [-0.85, 0.9, 8.1], [-0.85, 3.4, 9.0], [0.85, 5.89, 9.86], [-2.55, 3.39, 10.76], [-0.85, 2.37, 12.24], [-0.85, 4.4, 12.27], [0.85, 6.02, 15.31], [-2.55, 3.06, 15.33], [-0.85, 2.03, 16.82], [-0.85, 4.53, 17.72], [-2.55, 2.03, 18.6], [-2.55, 4.53, 19.49], [-0.85, 3.51, 20.98], [2.55, 5.53, 21.01], [-2.55, 2.17, 24.04], [-2.55, 4.2, 24.07], [-0.85, 3.17, 25.56], [2.49, 5.65, 26.53], [-2.57, 3.16, 27.33], [0.86, 5.66, 28.52], [-1.17, 4.77, 29.53], [-0.56, 1.58, 29.67], [-3.32, 9.83, 44.6], [1.29, 4.03, 44.43], [-1.59, 8.59, 43.62], [-3.87, 7.75, 43.29], [-3.37, 9.8, 42.37], [1.1, 3.96, 42.1], [-2.12, 8.37, 41.23], [-4.51, 7.51, 40.93], [2.8, 4.57, 40.1], [0.53, 3.74, 39.69], [-2.26, 8.33, 38.91], [-4.41, 7.54, 38.6], [-3.43, 9.78, 37.69], [1.23, 4.0, 37.38], [-1.56, 8.59, 36.6], [-3.83, 7.76, 36.18], [-3.32, 9.82, 35.36], [1.1, 3.97, 35.05], [-2.12, 8.35, 34.22], [-4.53, 7.52, 33.83], [2.82, 4.6, 33.05], [0.49, 3.87, 32.52], [-2.36, 8.3, 32.02], [-4.4, 7.59, 31.48], [-2.19, 6.5, 44.6], [-4.38, 5.69, 44.43], [-0.45, 5.26, 43.62], [-2.73, 4.42, 43.29], [-2.23, 6.47, 42.37], [-4.57, 5.62, 42.1], [-0.99, 5.05, 41.23], [-3.38, 4.18, 40.93], [-2.87, 6.23, 40.1], [-5.14, 5.4, 39.69], [-1.13, 5.01, 38.91], [-3.27, 4.21, 38.6], [-2.29, 6.45, 37.69], [-4.44, 5.66, 37.38], [-0.43, 5.27, 36.58], [-2.7, 4.43, 36.18], [-2.18, 6.47, 35.37], [-4.56, 5.63, 35.08], [-1.02, 5.03, 34.16], [-3.37, 4.16, 33.89], [-2.89, 6.2, 33.01], [-5.14, 5.41, 32.75], [-1.44, 4.88, 31.77], [-3.58, 4.06, 31.54], [-1.05, 3.18, 44.6], [0.16, 7.35, 44.43], [0.68, 1.94, 43.62], [1.8, 6.08, 43.29], [-1.1, 3.15, 42.37], [-0.03, 7.29, 42.1], [0.14, 1.72, 41.23], [1.16, 5.85, 40.93], [-1.74, 2.91, 40.1], [-0.6, 7.06, 39.69], [0.0, 1.68, 38.91], [1.26, 5.88, 38.6], [-1.16, 3.13, 37.69], [0.1, 7.33, 37.38], [0.71, 1.95, 36.6], [1.84, 6.1, 36.18], [-1.06, 3.17, 35.38], [-0.03, 7.27, 35.05], [0.11, 1.74, 34.21], [1.16, 5.85, 33.84], [-1.75, 2.93, 33.0], [-0.6, 6.86, 32.56], [0.11, 1.73, 31.95], [1.53, 6.0, 31.37]], "relaxed_positions_A": [[-5.95, 4.88, 6.6], [-2.56, 6.91, 6.6], [-0.85, 5.89, 8.1], [-4.25, 3.4, 9.0], [-2.55, 5.89, 9.86], [-2.55, 8.38, 10.76], [-0.85, 7.36, 12.24], [-4.25, 4.4, 12.27], [-2.55, 6.02, 15.31], [-2.55, 8.05, 15.33], [-0.85, 7.02, 16.82], [-4.25, 4.53, 17.72], [-2.55, 7.02, 18.6], [-5.96, 4.53, 19.49], [-4.25, 3.51, 20.98], [-0.85, 5.53, 21.01], [-2.55, 7.16, 24.04], [-2.55, 9.18, 24.07], [-4.25, 3.17, 25.56], [-0.76, 5.69, 26.49], [-2.54, 8.19, 27.36], [-2.62, 5.71, 27.99], [-4.27, 4.75, 29.63], [0.03, 7.24, 30.59], [0.86, 4.88, 6.6], [0.84, 1.92, 6.6], [-4.25, 5.89, 8.1], [-4.25, 8.39, 9.0], [-5.95, 5.89, 9.86], [0.85, 3.39, 10.76], [-4.25, 7.36, 12.24], [2.55, 4.4, 12.27], [-5.96, 6.02, 15.31], [0.85, 3.06, 15.33], [-4.25, 7.02, 16.82], [2.55, 4.53, 17.72], [0.85, 2.03, 18.6], [0.85, 4.53, 19.49], [-4.25, 8.49, 20.98], [-4.25, 5.53, 21.01], [0.85, 2.17, 24.04], [0.85, 4.2, 24.07], [-4.25, 8.16, 25.56], [-4.26, 5.67, 26.3], [0.86, 3.2, 27.35], [-5.87, 5.75, 28.06], [1.37, 4.13, 30.64], [-4.07, 6.76, 29.6], [-2.55, 4.88, 6.6], [-2.56, 1.92, 6.6], [-0.85, 0.9, 8.1], [-0.85, 3.4, 9.0], [0.85, 5.89, 9.86], [-2.55, 3.39, 10.76], [-0.85, 2.37, 12.24], [-0.85, 4.4, 12.27], [0.85, 6.02, 15.31], [-2.55, 3.06, 15.33], [-0.85, 2.03, 16.82], [-0.85, 4.53, 17.72], [-2.55, 2.03, 18.6], [-2.55, 4.53, 19.49], [-0.85, 3.51, 20.98], [2.55, 5.53, 21.01], [-2.55, 2.17, 24.04], [-2.55, 4.2, 24.07], [-0.85, 3.17, 25.56], [2.51, 5.66, 26.51], [-2.57, 3.16, 27.33], [0.85, 5.65, 28.47], [-1.15, 4.75, 29.52], [-0.58, 1.5, 29.68], [-3.34, 9.82, 44.7], [1.27, 4.02, 44.53], [-1.61, 8.59, 43.72], [-3.89, 7.74, 43.39], [-3.39, 9.8, 42.47], [1.08, 3.96, 42.2], [-2.15, 8.37, 41.33], [-4.53, 7.51, 41.03], [2.78, 4.57, 40.2], [0.51, 3.73, 39.79], [-2.29, 8.33, 39.01], [-4.43, 7.54, 38.7], [-3.45, 9.78, 37.79], [1.21, 4.0, 37.48], [-1.59, 8.59, 36.69], [-3.86, 7.75, 36.26], [-3.35, 9.81, 35.45], [1.09, 3.97, 35.12], [-2.16, 8.35, 34.3], [-4.55, 7.51, 33.9], [2.83, 4.61, 33.1], [0.48, 3.93, 32.55], [-2.35, 8.3, 32.09], [-4.41, 7.58, 31.56], [-2.21, 6.5, 44.7], [-4.4, 5.69, 44.53], [-0.47, 5.26, 43.72], [-2.76, 4.42, 43.39], [-2.26, 6.47, 42.47], [-4.59, 5.62, 42.2], [-1.01, 5.05, 41.33], [-3.4, 4.18, 41.03], [-2.9, 6.23, 40.2], [-5.16, 5.4, 39.79], [-1.15, 5.0, 39.01], [-3.3, 4.21, 38.7], [-2.31, 6.45, 37.79], [-4.46, 5.66, 37.48], [-0.46, 5.26, 36.67], [-2.73, 4.42, 36.25], [-2.19, 6.47, 35.46], [-4.59, 5.62, 35.17], [-1.02, 5.04, 34.21], [-3.41, 4.15, 33.93], [-2.88, 6.21, 33.07], [-5.14, 5.41, 32.84], [-1.46, 4.88, 31.8], [-3.56, 4.07, 31.6], [-1.07, 3.17, 44.7], [0.14, 7.35, 44.53], [0.66, 1.94, 43.72], [1.78, 6.08, 43.39], [-1.12, 3.14, 42.47], [-0.05, 7.28, 42.2], [0.12, 1.72, 41.33], [1.14, 5.84, 41.03], [-1.76, 2.9, 40.2], [-0.62, 7.06, 39.79], [-0.02, 1.68, 39.01], [1.24, 5.88, 38.7], [-1.18, 3.13, 37.79], [0.08, 7.32, 37.48], [0.67, 1.94, 36.69], [1.81, 6.1, 36.26], [-1.06, 3.18, 35.46], [-0.04, 7.27, 35.13], [0.09, 1.72, 34.3], [1.16, 5.86, 33.9], [-1.72, 2.94, 33.07], [-0.59, 6.85, 32.57], [0.13, 1.75, 32.06], [1.56, 6.04, 31.4]], "largest_force_eV_per_A": 0.028}, "notes_on_the_results": {"warnings": ["The Fermi level has reached r²SCAN's own conduction band, whose carriers hold it back, so the barriers are less sure. The edges are read just behind the relaxed atoms.", "The joined cell has rearranged, moving an atom of S in TiS₃ by 1.6 Å, and another search could end elsewhere.", "The crystals have begun to react or mix, and the values include that. These atoms have lost at least half of their shortest bonds to their own crystal, and are bonded to the other: 3 S of TiS₃ (from S to Co) and 1 S of TiS₃ (from S to Si).", "Co₂Si relaxed to a volume 6% under that of the measured structure from which it started."]}, "run_times": ["structure search with the learned potential PET-MAD and D3 (144 atoms): 232 s on 16 vCPUs (Intel Xeon).", "r²SCAN+rVV10 potentials and edges of a bulk crystal in our DFT code (8 atoms): 4 s on 16 vCPUs (AMD EPYC).", "HSE06 band edges of a bulk crystal in our DFT code (8 atoms): 6 s on 16 vCPUs (AMD EPYC).", "r²SCAN+rVV10 relaxation of a slab in our DFT code, 3 runs (72 to 144 atoms): 55 to 305 s each on 16 vCPUs (AMD EPYC, Intel Xeon).", "r²SCAN+rVV10 single point of a slab in our DFT code, 3 runs (72 to 144 atoms): 55 to 347 s each on 16 vCPUs (AMD EPYC, Intel Xeon)."]}